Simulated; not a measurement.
{"formula": "Sr3PbCl8", "space_group": "I4/mmm", "property": "refractive index and optical absorption", "method": {"name": "r²SCAN with spin–orbit coupling, by independent particles, with the shift that would give HSE06's gap without the coupling, and without excitons, local fields or phonons", "program": "dft", "known_error": "In our tests it missed 15 measured gaps of compounds of Tl, Pb or Bi by 0.4 eV on average, mostly too low, and eight refractive indices were 4% too high."}, "notes": ["Each transition is smeared by 0.1 eV, which limits how well an onset is placed.", "In our tests on five halides of Tl or Pb, HSE06's gap with the coupling was 0.4 to 1.0 eV narrower than the measured one.", "The remaining notes are on the crystal's structure and ground state.", "Without spin–orbit coupling, the gap in r²SCAN+rVV10 of a halide of Tl or Pb is typically about 10% too narrow.", "With spin–orbit coupling a gap in r²SCAN+rVV10 is usually too narrow, so it needn't be nearer the real one than the gap without."], "structure": {"cell": {"a": 6.952, "c": 13.903}, "sites": [["Sr", "2a", 0, 0, 0], ["Sr", "4d", 0, 0.5, 0.25], ["Pb", "2b", 0, 0, 0.5], ["Cl", "16m", 0.2498, 0.2498, 0.1251]], "relaxed_in": "r²SCAN+rVV10", "starting_structure": "a calculated one, made by putting other elements into a structure from the Materials Project or the Crystallography Open Database and relaxing it with the learned potential PET-OMat"}, "values": {"refractive_index_at_long_wavelengths": 1.81, "electronic_permittivity": 3.29, "refractive_index_at_589_nm": 1.85, "birefringence_at_long_wavelengths": 0.001, "birefringence_at_589_nm": 0.001, "abbe_number": 29, "onset_of_direct_absorption_at_1_per_μm_eV": 4.92, "onset_above_band_gap_eV": 0.38, "onset_of_direct_absorption_at_10_per_μm_eV": 4.95, "direct_absorption_at_589_nm_per_μm": 0, "efficiency_of_an_ideal_solar_cell_0.5_μm_thick_by_direct_absorption_percent": 0.0}, "ground_state": {"method": "r²SCAN+rVV10", "program": "dft", "energy_above_hull_meV_per_atom": 14, "magnetic_order": "none"}, "notes_on_the_results": {"notes": ["Every transition is moved up by 0.72 eV, which without the coupling would make the least direct gap 5.79 eV, as in HSE06. The coupling narrows r²SCAN's least direct gap by 0.87 eV, to 4.20 eV, which the shift makes 4.92 eV. It narrows r²SCAN's band gap by 0.88 eV, and the same change turns the 5.42 eV in HSE06 into 4.53 eV.", "All polarisations reach 1 per μm together, at 4.92 eV.", "Up to 12 eV, the mean ε₂, smoothed by 0.1 eV, has peaks of 3.4 at 5.1 eV, 3.9 at 6.9 eV, 4.7 at 9.6 eV and 3.6 at 11.1 eV.", "Without the coupling, by the same functional and shift, absorption would reach 1 per μm at 5.80 eV, which is 0.38 eV above its band gap of 5.42 eV; the spread between polarisations would be 0.13 eV; the index at 589 nm would be 1.83; the Abbe number would be 34.2; a film's efficiency would be 0.0%."]}, "run_times": {"this_property": ["r²SCAN single point, 2 runs (12 atoms): 7 s (32 k-points) and 14 s (147 k-points) on 4 vCPUs (Intel Xeon).", "r²SCAN single point with band energies, 4 runs (12 atoms, 32 k-points): from 8 s (bands at 5 k-points) to 18 s (bands at 42 k-points) on 4 vCPUs (Intel Xeon), summing to 52 s.", "HSE06 single point with band energies (12 atoms, 16 k-points, bands at 5 k-points): 15 s on 16 vCPUs (AMD EPYC).", "r²SCAN+SOC single point with band energies (12 atoms, 32 k-points, with a search for the band edges over many further k-points): 33 s on 16 vCPUs (Intel Xeon).", "r²SCAN+SOC single point with independent-particle optics (12 atoms, 75 k-points, 4,800-point k-mesh for the optics, 250 bands): 9.7 min on 16 vCPUs (AMD EPYC).", "r²SCAN single point with independent-particle optics (12 atoms, 75 k-points, 4,800-point k-mesh for the optics, 125 bands): 58 s on 16 vCPUs (AMD EPYC).", "r²SCAN single point with independent-particle optics (12 atoms, 75 k-points, 125 bands, k·p interpolation between the k-points): 73 s on 4 vCPUs (AMD EPYC).", "Together these used 3.2 vCPU-hours."]}}